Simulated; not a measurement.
{"formula": "CuAgAl2", "space_group": "P4/mmm", "property": "electric field gradients and quadrupole couplings", "method": {"name": "r²SCAN", "program": "dft", "known_error": "In our tests on 74 crystals, 83 quadrupole couplings of various elements lay typically 10% from the measured ones, and within 25% four times in five, though small ones can be far off."}, "notes": ["The gradients are for atoms at rest. Vzz is the tensor's principal value of largest size. A coupling is the size of eQVzz/h, for the isotope's tabulated quadrupole moment Q (Stone, IAEA, INDC(NDS)-0833, 2021)."], "caution": "Some of these results are doubtful; see the notes after them.", "values": {"sites": {"Cu": {"Vzz_1e21_V_per_m2": 0.47, "asymmetry": 0.0, "Vzz_axis": "along c", "isotope": "63Cu", "quadrupole_coupling_size_MHz": 2.48, "highest_NQR_line_MHz": 1.24}, "Ag": {"Vzz_1e21_V_per_m2": 1.08, "asymmetry": 0.0}, "Al": {"Vzz_1e21_V_per_m2": 0.41, "asymmetry": 0.0, "isotope": "27Al", "quadrupole_coupling_size_MHz": 1.45, "highest_NQR_line_MHz": 0.436}}}, "structure": {"cell": {"a": 2.81, "c": 7.5}, "sites": [["Cu", "1a", 0, 0, 0], ["Ag", "1b", 0, 0, 0.5], ["Al", "2h", 0.5, 0.5, 0.2204]], "relaxed_in": "r²SCAN", "starting_structure": "a calculated one from the Alexandria database"}, "ground_state": {"method": "r²SCAN", "program": "dft", "energy_above_hull_meV_per_atom": 101, "magnetic_order": "none"}, "notes_on_the_results": {"notes": ["By Löwdin's projections, Cu's d orbitals hold 9.70 electrons, and dxy + dx²−y² − (dxz + dyz)/2 − dz² is +0.02, with z along the axis of Vzz. These counts move charge from anions to cations, so they compare only between sites with like neighbours, and to about 0.03 electron. A positive imbalance makes Vzz more positive, but uneven p orbitals, which aren't counted, often outweigh it.", "At Ag and Al, a coarser mesh of k-points may change the gradient by up to a quarter, or by 0.04 × 10²¹ V/m² where it is small."]}, "run_times": {"this_property": ["r²SCAN single point with electric field gradients (4 atoms, 16,820 k-points): 23 s on 16 vCPUs (Intel Xeon).", "r²SCAN single point with electric field gradients (4 atoms, 6,776 k-points): 19 s on 4 vCPUs (Intel Xeon).", "r²SCAN single point (4 atoms, 3,468 k-points): 34 s on 4 vCPUs (Intel Xeon).", "Together these used 9.7 vCPU-minutes."]}}